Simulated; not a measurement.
{"formula": "Ca2MgZn2", "space_group": "Immm", "property": "orbital make-up of the electronic states", "method": {"name": "r²SCAN, with Löwdin's projections of the states", "program": "our DFT code", "known_error": "In our tests on 61 crystals, our DFT code and VASP agreed within 0.05 eV on a centre and 1 point on a share nine times in ten, but another choice of orbitals often changes a share by 10 to 60% of itself, and typically moves a centre by 0.1 eV, or by 0.3 for an early metal's d and 0.7 for a metal's p."}, "notes": ["Our DFT code projects the states on free atoms' orbitals, made orthogonal by Löwdin's method, and our own script averages over energy, so counts and shares are approximate.", "A shell's centre is the mean energy of the middle 80% of its filled states, over all its element's atoms, and its marks are the means around their 10% and 90% points. Its count includes its share of the bonds, so a formally empty shell has one too.", "In our tests against measurement (in arXiv:1505.05245 and arXiv:2007.11150), r²SCAN put the d states of Zn and Cd 1.6 to 3.2 eV too high.", "Energies are from the Fermi level, and states are counted down to −17 eV. A shell may have gaps between its marks, so its centre is a mean and needn't be a level. Weight in a distant band can pull a mark far out, and the centre too.", "Densities of states are of both spins, and are converged to about 5%, except beside narrow peaks and in dips. Those at the Fermi level are averaged over about 0.1 eV, so beside a steep edge they take in its tail.", "The empty d shell of Ca is projected on for the shares, and not for the counts.", "The d shell of Ca is wide enough to take in part of the neighbours' states, so its weight at the Fermi level can be too high."], "caution": "Some of these results are doubtful; see the notes after them.", "structure": {"cell": {"a": 4.626, "b": 5.98, "c": 9.024}, "sites": [["Ca", "4i", 0, 0, 0.2946], ["Mg", "2b", 0, 0.5, 0.5], ["Zn", "4g", 0, 0.2883, 0]], "relaxed_in": "r²SCAN", "starting_structure": "a calculated one from the Alexandria database"}, "values": {"filled_shells": {"Zn 3d": {"electrons_per_atom": 10.0, "centre_eV": -7.37, "lower_mark_eV": -7.6, "upper_mark_eV": -7.2}}, "states_at_the_fermi_level_per_eV_per_atom": 0.51, "mean_states_per_eV_per_atom_in_ranges_from_the_fermi_level": {"−1.5 to 0 eV": 0.49, "−0.3 to 0 eV": 0.5, "0 to 0.3 eV": 0.61, "0 to 1.5 eV": 0.72}, "shares_at_the_fermi_level_percent": {"Ca 3d": 42, "the rest": 57}, "states_at_the_fermi_level_per_eV_per_atom_of_its_element": {"Ca 3d": 0.54, "Zn 3d": 0.005}}, "ground_state": {"method": "r²SCAN", "program": "our DFT code", "energy_above_hull_meV_per_atom": 12, "magnetic_order": "none"}, "notes_on_the_results": {"notes": ["Within 1.5 eV of the Fermi level the density of states, per eV and atom and averaged over about 0.1 eV, is highest (0.84) at +1.25 eV. Within 1.5 eV of the Fermi level it is lowest (0.37) at −1.40 eV.", "The rest of the states lies in shells that aren't named, such as most elements' outer s, or in no orbital, as between the atoms. At the Fermi level it is so large that the named shells are a poor description. Most metals' empty p shells aren't projected on, so their neighbours' counts and shares take in part of that weight."]}, "run_times": {"this_property": ["Our DFT code, r²SCAN single point with density of states, 2 runs (5 atoms, 10×10×10 k-mesh, 18×18×18 k-mesh for the density of states): 23 s each on 16 vCPUs (AMD EPYC).", "Of these, the runs added for the analysis of the shells (methods run: r²SCAN) used 6.1 vCPU-minutes.", "Of these, the runs added for the analysis of the Fermi level (methods run: r²SCAN) used 6.1 vCPU-minutes.", "A calculation may also rest on runs that weren't added for it."]}}